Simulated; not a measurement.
{"subject": "A step of wet etching: the Si–O bond of Si(OSiH₃)(OH)₂–OSiH₃, attacked in water by H₃O⁺ (hydrolysis), with 2 further water molecules", "context": "The cluster is a free molecule that stands for one site of SiO₂, with no lattice to hold it. The etchant is met in acid baths. Clusters and etchants are crossed systematically, so this needn't be a workable etch, and one step's rate isn't a film's etch rate.", "cluster_smiles": "O[Si:1](O)(O[SiH3])[O:2][SiH3]", "etchant_smiles": "[OH3+:3]", "numbered_atoms": "1 is the centre, 2 leaves it, and 3 or an atom like it attacks. Protons on N, O, S and halogens are free to move, so the names are of the starting forms.", "total_charge": 1, "method": {"search": "A learned potential (OrbMol-v2), with a correction for the solvent that we fitted to DFT, searched at random for the complexes, intermediates and saddles, with protons passing directly or by way of the other molecules. It kept only paths on which the named etchant breaks the named bond, though a water may bind the centre too, and which leave the cluster's other bonds whole. So an attack by another of the molecules, on another bond or on a capping group may be faster. Most of that search ran on a quicker network that we taught to copy the potential, which then refined the lowest. All structures are closed shells, so no path by way of radicals, or of the solid's own electrons and holes, was searched.", "structures_and_vibrations": "B3LYP-D4 in PySCF, in a C-PCM continuum of water with SMD's radii (but at least 2 Å for metals), then converged the lowest candidates, followed each saddle downhill to both its ends by relaxations in short steps, and gave the vibrations, by differences of its forces. Its basis is def2-SVP on H to F, and def2-TZVP on heavier atoms without the main groups' f functions, with diffuse functions on N, chalcogens and halogens. Every structure, vibration and energy here is from DFT or beyond. ", "energies": "Final energies are single points by PySCF, in the def2-TZVPD basis with density fitting, in SMD's continuum of water at 25 °C, with SMD18's radii for Br and I and at least 2 Å for each metal. Elements past Kr have def2's scalar-relativistic core potentials, and there is no other relativity, no spin–orbit coupling and no counterpoise correction. The second continuum is C-PCM, with 1.2 times the van der Waals radii (1.32 Å for H, and at least 2.4 Å for metals) and no surface tensions. The values in a vacuum are on the same structures. There most ions with two or more negative charges don't bind their last electrons, which only the basis holds in. CCSD(T) is a composite estimate of its basis limit in a vacuum, with ωB97M-V's solvation energy added: Hartree–Fock in quadruple zeta, MP2's correlation extrapolated from triple and quadruple zeta (both by PySCF), and Psi4's DLPNO-CCSD(T) less its local MP2 in triple zeta, with its normal cut-offs, but for a tight one on pairs and looser ones on triples. The bases are jun-cc-pV(n+d)Z for H, B to F and Al to Cl, cc-pwCVnZ for the d block, and aug-cc-pwCVnZ less its highest diffuse shell for the heavier p block, with core potentials from Cu on. The d block's outer cores and the heavier p block's d shells are correlated, and other cores are frozen. On 14 small reactions of ours, the local approximation was 0.014 eV (0.6% of their mean size) from canonical CCSD(T) on average, and at most 0.04 eV (3%), and bound every complex a little too weakly.", "charges_and_bond_orders": "Charges, Wiberg's bond orders (both in intrinsic atomic orbitals) and frontier levels are ωB97M-V's in SMD. Atoms are numbered by their lines in that point's own structure, and angles are in degrees.", "free_energies": "A free energy adds to each method's energy the zero-point and thermal terms of a rigid rotor and harmonic oscillator, with Grimme's free-rotor entropy for soft modes, at 1 mol/L. Each state is the lowest arrangement that was found for it, with no symmetry number or entropy of conformers, so values are for one bond. Changes of conformer and of hydrogen bonds, the moves of protons away from an intermediate's centre or within the reactants' and products' complexes, and a metal's uptake of water are all taken to be fast.", "barriers_and_rates": "The barrier is the largest rise in free energy along the path, from the separate reactants, their complex, or any intermediate that is reached before that rise's top. B3LYP-D4, with estimated thermal terms, judges which minima off the path are so reached. But where such a minimum seemed deep enough to raise the barrier, and its way in lay within about 30 kJ/mol of that top, ωB97M-V at 25 °C settles it for all methods. Every method's barrier is along the path that is lowest by ωB97M-V, which needn't be its own lowest. Rates are Eyring's, with no tunnelling or recrossing. The continuum is that of pure water at 25 °C at every temperature, which is a rough stand-in for a hot or concentrated bath, and its own entropy is counted in the energy. Bringing molecules together costs a gas's entropy here, so a barrier from the separate reactants probably grows too fast with temperature, by roughly 15 kJ/mol in 100 K, and these rates give no reliable activation energy."}, "known_errors": "These calculations missed their check against measurements, in every method. On 31 measured rates of molecules in water, ωB97M-V's barriers are 13 kJ/mol (17%) off on average, which is over a hundredfold in rate. It orders 49 of 53 clearly different pairs of molecules' rates rightly, but its differences are about as far off as the measured ones are large. Against 19 etch rates of Si, Ge and their compounds, each taken as one site's barrier, it's 27 kJ/mol (30%) off, and orders only 16 of 21 clear pairs rightly, so it doesn't predict selectivities. Its 22 activation energies are 30 kJ/mol (51%) too low on average. No molecule tested an oxidation, fluoride's attack on Si, or any bond of Si or Ge but Si–O, and nothing tested HfO₂, ZrO₂, a low-k film or any III–V compound but AlN. For Si–O bonds, ωB97M-V's barriers are 13 kJ/mol (19%) too high on average for four methylsiloxanes with H₃O⁺ and OH⁻, but 30 (30%) too low against six etch rates of silica. H₃O⁺ has to stay beside the bond, and one of its own few waters attacks, so its barrier is probably higher than in a bath. Water's own path also runs in such a bath, so a barrier above water's doesn't mean that this etchant slows the step. In our own tests, three new searches in place of the one, with an earlier and less thorough way of following them up, moved 102 barriers by 4 kJ/mol (6%) on average, 13 of them by over 10, and by at most 26. Converging and vibrating the structures again in a triple-zeta basis on every atom moved 21 smaller cases' barriers by 1.2 kJ/mol (1.4%) on average, and by at most 4. The forces leave out the grid's response. Adding it, on a finer grid, moved 34 structures' free energies by 0.3 kJ/mol on average (0.4% of a typical barrier), and by at most 3.", "separate_reactants": {"about": "The zero of every level is the cluster alone at 1 mol/L, and the etchant together with its waters at 1 mol/L, each in the continuum.", "cluster": {"centre": "Si2", "centre's_charge": 1.96, "centre's_neighbours": [{"atoms": "Si2–O6", "group": "O(Si), which leaves", "length_ang": 1.619, "bond_order": 0.73, "charge": -1.02, "hydrogen_bonds_accepted": 0}, {"atoms": "Si2–O1", "group": "OH", "length_ang": 1.633, "bond_order": 0.76, "charge": -0.91, "hydrogen_bonds_accepted": 0, "angle_from_the_leaving_atom": 105}, {"atoms": "Si2–O3", "group": "OH", "length_ang": 1.636, "bond_order": 0.75, "charge": -0.91, "hydrogen_bonds_accepted": 0, "angle_from_the_leaving_atom": 112}, {"atoms": "Si2–O4", "group": "O(Si)", "length_ang": 1.619, "bond_order": 0.72, "charge": -1.02, "hydrogen_bonds_accepted": 0, "angle_from_the_leaving_atom": 111}], "highest_filled_eV": -11.099, "lowest_empty_eV": 0.637, "imaginary_modes_counted_as_real_per_cm": ["16i"]}, "etchant_with_its_waters": {"molecules": "H₃O⁺ + 2 H₂O", "highest_filled_eV": -12.399}}, "mechanism": "associative: the centre takes a new group, and the bond breaks afterwards", "lowest_path_found": [{"point": "the reactants' complex", "molecules": "Si₃H₈O₄ + H₃O⁺ + 2 H₂O", "free_energy_at_25_C_kJ_per_mol": {"ωB97M-V": 25.7, "PBE0-D3(BJ)": 19.3, "r²SCAN-D4": 20.1, "LC-ωPBE-D3(BJ)": 24.9, "CCSD(T)": 27.4, "ωB97M-V in C-PCM": 23.8}, "energy_without_thermal_terms_by_ωB97M-V_kJ_per_mol": -31.5, "centre": "Si2", "centre's_charge": 1.96, "centre's_neighbours": [{"atoms": "Si2–O6", "group": "O(Si), which leaves", "length_ang": 1.614, "bond_order": 0.74, "charge": -1.01, "hydrogen_bonds_accepted": 0}, {"atoms": "Si2–O1", "group": "OH", "length_ang": 1.621, "bond_order": 0.79, "charge": -0.92, "hydrogen_bonds_accepted": 0, "angle_from_the_leaving_atom": 107}, {"atoms": "Si2–O3", "group": "OH", "length_ang": 1.657, "bond_order": 0.68, "charge": -0.86, "hydrogen_bonds_accepted": 1, "angle_from_the_leaving_atom": 110}, {"atoms": "Si2–O4", "group": "O(Si)", "length_ang": 1.614, "bond_order": 0.73, "charge": -1.02, "hydrogen_bonds_accepted": 0, "angle_from_the_leaving_atom": 112}]}, {"point": "saddle 1", "what": "Between the two ends of its descents, Si2–O9 forms and H24 moves from O8 to O6.", "unstable_mode_per_cm": "309i", "that_mode_mostly_changes": ["O6–H24", "O8–H24"], "free_energy_at_25_C_kJ_per_mol": {"ωB97M-V": 80.9, "PBE0-D3(BJ)": 83.8, "r²SCAN-D4": 81.2, "LC-ωPBE-D3(BJ)": 83.1, "CCSD(T)": 87.0, "ωB97M-V in C-PCM": 81.6}, "energy_without_thermal_terms_by_ωB97M-V_kJ_per_mol": 19.9, "centre": "Si2", "centre's_charge": 1.89, "centre's_neighbours": [{"atoms": "Si2–O6", "group": "O(Si), which leaves", "length_ang": 1.76, "bond_order": 0.51, "charge": -0.92, "hydrogen_bonds_accepted": 1}, {"atoms": "Si2–O1", "group": "OH", "length_ang": 1.632, "bond_order": 0.77, "charge": -0.9, "hydrogen_bonds_accepted": 0, "angle_from_the_leaving_atom": 93}, {"atoms": "Si2–O3", "group": "OH", "length_ang": 1.642, "bond_order": 0.75, "charge": -0.9, "hydrogen_bonds_accepted": 0, "angle_from_the_leaving_atom": 93}, {"atoms": "Si2–O4", "group": "O(Si)", "length_ang": 1.635, "bond_order": 0.7, "charge": -1.02, "hydrogen_bonds_accepted": 0, "angle_from_the_leaving_atom": 98}, {"atoms": "Si2–O9", "group": "OH₂", "length_ang": 2.149, "bond_order": 0.28, "charge": -0.71, "hydrogen_bonds_accepted": 0, "angle_from_the_leaving_atom": 178}], "other_changing_bonds": [{"atoms": "O6–H24", "length_ang": 1.258, "bond_order": 0.36}, {"atoms": "O8–H24", "length_ang": 1.163, "bond_order": 0.46}]}, {"point": "intermediate 1", "what": "an adduct", "molecules": "Si₃H₁₁O₅⁺ + 2 H₂O", "free_energy_at_25_C_kJ_per_mol": {"ωB97M-V": 72.4, "PBE0-D3(BJ)": 75.2, "r²SCAN-D4": 74.5, "LC-ωPBE-D3(BJ)": 72.0, "CCSD(T)": 75.9, "ωB97M-V in C-PCM": 69.6}, "energy_without_thermal_terms_by_ωB97M-V_kJ_per_mol": 11.0, "centre": "Si2", "centre's_charge": 1.9, "centre's_neighbours": [{"atoms": "Si2–O6", "group": "OH(Si), which leaves", "length_ang": 1.886, "bond_order": 0.41, "charge": -0.84, "hydrogen_bonds_accepted": 0}, {"atoms": "Si2–O1", "group": "OH", "length_ang": 1.646, "bond_order": 0.75, "charge": -0.9, "hydrogen_bonds_accepted": 0, "angle_from_the_leaving_atom": 92}, {"atoms": "Si2–O3", "group": "OH", "length_ang": 1.646, "bond_order": 0.75, "charge": -0.9, "hydrogen_bonds_accepted": 0, "angle_from_the_leaving_atom": 92}, {"atoms": "Si2–O4", "group": "O(Si)", "length_ang": 1.637, "bond_order": 0.68, "charge": -1.02, "hydrogen_bonds_accepted": 0, "angle_from_the_leaving_atom": 87}, {"atoms": "Si2–O8", "group": "OH₂", "length_ang": 1.856, "bond_order": 0.42, "charge": -0.69, "hydrogen_bonds_accepted": 0, "angle_from_the_leaving_atom": 178}], "imaginary_modes_counted_as_real_per_cm": ["29i"]}, {"point": "saddle 2", "what": "Between the two ends of its descents, Si2–O6 breaks and H23 moves from O9 to O10.", "unstable_mode_per_cm": "156i", "that_mode_mostly_changes": ["Si2–O6"], "free_energy_at_25_C_kJ_per_mol": {"ωB97M-V": 82.8, "PBE0-D3(BJ)": 86.5, "r²SCAN-D4": 85.3, "LC-ωPBE-D3(BJ)": 85.8, "CCSD(T)": 87.9, "ωB97M-V in C-PCM": 77.8}, "energy_without_thermal_terms_by_ωB97M-V_kJ_per_mol": 22.6, "centre": "Si2", "centre's_charge": 1.92, "centre's_neighbours": [{"atoms": "Si2–O6", "group": "OH(Si), which leaves", "length_ang": 2.274, "bond_order": 0.21, "charge": -0.86, "hydrogen_bonds_accepted": 0}, {"atoms": "Si2–O1", "group": "OH", "length_ang": 1.632, "bond_order": 0.77, "charge": -0.9, "hydrogen_bonds_accepted": 0, "angle_from_the_leaving_atom": 84}, {"atoms": "Si2–O3", "group": "OH", "length_ang": 1.62, "bond_order": 0.8, "charge": -0.91, "hydrogen_bonds_accepted": 0, "angle_from_the_leaving_atom": 86}, {"atoms": "Si2–O4", "group": "O(Si)", "length_ang": 1.617, "bond_order": 0.72, "charge": -1.01, "hydrogen_bonds_accepted": 0, "angle_from_the_leaving_atom": 83}, {"atoms": "Si2–O9", "group": "OH₂", "length_ang": 1.77, "bond_order": 0.49, "charge": -0.71, "hydrogen_bonds_accepted": 0, "angle_from_the_leaving_atom": 180}], "other_changing_bonds": [{"atoms": "O9–H23", "length_ang": 1.062, "bond_order": 0.58}, {"atoms": "O10–H23", "length_ang": 1.421, "bond_order": 0.24}], "other_imaginary_modes_counted_as_real_per_cm": ["52i"]}, {"point": "the products' complex", "molecules": "Si₂H₆O₄ + SiH₄O + H₃O⁺ + H₂O", "energy_without_thermal_terms_by_ωB97M-V_kJ_per_mol": -14.9, "centre": "Si2", "centre's_charge": 1.97, "centre's_neighbours": [{"atoms": "Si2–O6", "group": "OH(Si), which leaves", "length_ang": 3.686, "bond_order": 0, "charge": -0.86, "hydrogen_bonds_accepted": 1}, {"atoms": "Si2–O1", "group": "OH", "length_ang": 1.639, "bond_order": 0.72, "charge": -0.88, "hydrogen_bonds_accepted": 1}, {"atoms": "Si2–O3", "group": "OH", "length_ang": 1.626, "bond_order": 0.78, "charge": -0.9, "hydrogen_bonds_accepted": 0}, {"atoms": "Si2–O4", "group": "O(Si)", "length_ang": 1.609, "bond_order": 0.74, "charge": -1.02, "hydrogen_bonds_accepted": 0}, {"atoms": "Si2–O10", "group": "OH", "length_ang": 1.641, "bond_order": 0.71, "charge": -0.87, "hydrogen_bonds_accepted": 1}]}], "barrier": {"range_over_the_methods_kJ_per_mol": 6.3, "that_range_as_percent_of_ωB97M-V's_barrier": 8, "by_ωB97M-V_it_runs": "from the separate reactants to saddle 2", "its_parts_by_ωB97M-V_kJ_per_mol": {"energy_in_a_vacuum": -49.1, "the_continuum": 71.8, "zero_point_energy": 6.7, "thermal_enthalpy": -0.8, "minus_T_times_entropy": 54.3}, "the_same_rise_by_the_structures'_B3LYP-D4_kJ_per_mol": 91.8}, "rates": [{"celsius": 25, "barrier_by_ωB97M-V_kJ_per_mol": 82.8, "log10_of_the_rate_per_second_with_1_mol_per_L_of_etchant": {"ωB97M-V": -1.7, "PBE0-D3(BJ)": -2.4, "r²SCAN-D4": -2.1, "LC-ωPBE-D3(BJ)": -2.2, "CCSD(T)": -2.6, "ωB97M-V in C-PCM": -1.5}, "log10_of_the_dilute_rate_constant_from_the_separate_reactants_by_ωB97M-V_L_per_mol_s": -1.7}, {"celsius": 80, "barrier_by_ωB97M-V_kJ_per_mol": 92.7, "log10_of_the_rate_per_second_with_1_mol_per_L_of_etchant": {"ωB97M-V": -0.8, "PBE0-D3(BJ)": -1.4, "r²SCAN-D4": -1.2, "LC-ωPBE-D3(BJ)": -1.3, "CCSD(T)": -1.6, "ωB97M-V in C-PCM": -0.7}}, {"celsius": 160, "barrier_by_ωB97M-V_kJ_per_mol": 107.0, "log10_of_the_rate_per_second_with_1_mol_per_L_of_etchant": {"ωB97M-V": 0.0, "PBE0-D3(BJ)": -0.4, "r²SCAN-D4": -0.3, "LC-ωPBE-D3(BJ)": -0.3, "CCSD(T)": -0.6, "ωB97M-V in C-PCM": 0.1}}], "net_reaction": {"about": "That bond's reaction with the neutral reagent, between separate molecules in the continuum with no explicit water, each at 1 mol/L but for water, which is pure. Against eight measured equilibria, ωB97M-V's net reactions are 28 kJ/mol (109%) too favourable for the four in which HF replaces a borate's OH, and 6 (47%) off on average for the rest.", "smiles": "O + O[Si](O)(O[SiH3])O[SiH3] >> O[SiH3] + O[Si](O)(O)O[SiH3]", "free_energy_at_25_C_kJ_per_mol": {"ωB97M-V": 6.2, "PBE0-D3(BJ)": 7.0, "r²SCAN-D4": 5.2, "LC-ωPBE-D3(BJ)": 8.9, "CCSD(T)": 8.4, "ωB97M-V in C-PCM": 6.6}, "energy_without_thermal_terms_by_ωB97M-V_kJ_per_mol": 19.2}, "other_saddles_or_held_points": {"about": "These are the structures' own B3LYP-D4 energies, with no thermal terms, above the reactants' complex. None is on the paths above.", "list": [{"between": ["the products' complex", "an adduct"], "is_a_saddle": true, "energy_kJ_per_mol": 76.4, "changing_bonds_ang": ["Si–O 2.21"]}]}, "starts_in_the_search": 9252, "series": ["Si–OSiH₃, with OH or OSiH₃ on the centre, in which what changes is the number of OSiH₃ groups on the centre", "Si(OSiH₃)–OSiH₃, with OH or F on the centre, in which what changes is the number of F groups on the centre", "Si(OSiH₃)(OH)₂–OSiH₃ with each etchant"], "structures_ang": {"the separate cluster": ["O -2.441 0.734 0.450", "Si -0.810 0.674 0.385", "O -0.113 2.071 0.872", "O -0.294 0.429 -1.129", "Si 0.935 0.482 -2.228", "O -0.396 -0.566 1.340", "Si 0.429 -1.984 1.510", "H -2.897 1.464 0.005", "H -0.295 2.407 1.763", "H 0.892 1.777 -2.947", "H 2.237 0.339 -1.533", "H 0.745 -0.633 -3.183", "H 1.373 -1.848 2.644", "H 1.174 -2.278 0.263", "H -0.540 -3.069 1.789"], "the reactants' complex": ["O 1.903 -0.245 0.825", "Si 0.348 -0.659 1.019", "O -0.546 0.575 1.669", "O -0.413 -0.960 -0.372", "Si -0.472 -1.232 -1.996", "O 0.326 -1.941 1.999", "Si -0.442 -3.303 2.531", "O -1.829 2.159 0.056", "O 2.244 1.762 -0.972", "O -0.258 2.399 -1.807", "H 2.098 0.499 0.201", "H -0.279 0.966 2.516", "H -0.573 -2.690 -2.233", "H 0.753 -0.703 -2.639", "H -1.669 -0.551 -2.538", "H 0.574 -4.182 3.149", "H -1.086 -3.989 1.386", "H -1.467 -2.928 3.533", "H -2.629 1.703 -0.263", "H -1.380 1.547 0.727", "H -1.133 2.284 -0.791", "H 2.780 1.457 -1.723", "H 2.722 2.531 -0.619", "H 0.669 2.196 -1.509", "H -0.240 3.307 -2.150"], "saddle 1": ["O 1.126 -0.007 1.231", "Si 0.228 0.495 -0.036", "O -0.298 2.045 -0.174", "O 0.179 -0.422 -1.389", "Si -0.706 -1.631 -2.079", "O -1.276 -0.060 0.690", "Si -1.453 -1.038 2.056", "O -3.332 0.820 -0.235", "O 2.047 1.250 -0.897", "O 3.835 0.406 0.935", "H 2.105 0.061 1.232", "H 0.315 2.661 -0.600", "H -0.030 -2.011 -3.339", "H -2.080 -1.153 -2.368", "H -0.774 -2.799 -1.169", "H -0.692 -2.290 1.875", "H -2.904 -1.319 2.120", "H -1.020 -0.314 3.269", "H 4.313 1.013 1.522", "H -3.294 1.793 -0.284", "H -3.452 0.499 -1.149", "H 2.862 1.034 -0.377", "H 2.188 0.886 -1.787", "H -2.333 0.410 0.195", "H 4.446 -0.328 0.759"], "intermediate 1": ["O -0.025 1.438 -1.597", "Si 0.330 0.459 -0.322", "O 1.786 -0.303 -0.222", "O -0.737 0.251 0.902", "Si -1.530 1.000 2.142", "O -0.470 -1.032 -1.156", "Si -1.801 -1.908 -0.553", "O 1.060 1.953 0.502", "O 0.596 -1.699 -3.339", "O 2.452 1.642 2.616", "H -0.519 1.049 -2.333", "H 1.814 -1.230 -0.501", "H -2.594 0.077 2.595", "H -2.126 2.272 1.671", "H -0.587 1.270 3.253", "H -2.048 -2.930 -1.593", "H -2.961 -1.008 -0.419", "H -1.440 -2.542 0.728", "H 1.484 2.615 -0.070", "H 1.646 1.823 1.338", "H -0.058 -1.336 -2.064", "H 0.017 -1.531 -4.101", "H 0.810 -2.646 -3.385", "H 3.046 0.876 2.554", "H 1.854 1.438 3.355"], "saddle 2": ["O -0.473 1.090 -1.731", "Si 0.367 0.559 -0.437", "O 1.881 0.009 -0.607", "O -0.512 0.185 0.868", "Si -0.634 0.105 2.514", "O -0.302 -1.493 -1.151", "Si -1.550 -2.355 -0.435", "O 2.066 -2.407 -1.920", "O 0.881 2.155 0.132", "O -0.798 3.756 1.014", "H -0.881 0.411 -2.288", "H 2.072 -0.841 -1.061", "H 0.315 -0.907 3.031", "H -0.326 1.430 3.100", "H -2.024 -0.286 2.834", "H -1.200 -2.744 0.950", "H -1.784 -3.571 -1.247", "H -2.736 -1.476 -0.444", "H 0.465 -1.996 -1.537", "H 2.451 -3.190 -1.495", "H 2.336 -2.449 -2.852", "H 1.622 2.606 -0.307", "H 0.184 2.869 0.498", "H -0.671 3.901 1.966", "H -0.748 4.637 0.607"], "the products' complex": ["O 1.607 -0.608 -1.971", "Si 0.005 -0.914 -1.803", "O -0.498 -1.567 -3.205", "O -0.842 0.393 -1.399", "Si -0.997 1.991 -1.019", "O -0.614 -0.713 1.825", "Si -2.195 -0.371 2.239", "O 1.416 0.828 2.010", "O 3.028 0.263 0.209", "O -0.153 -1.918 -0.515", "H 1.947 -0.225 -2.795", "H -1.445 -1.699 -3.369", "H -0.811 2.169 0.439", "H -2.355 2.424 -1.413", "H 0.026 2.772 -1.753", "H -2.934 0.152 1.066", "H -2.117 0.651 3.305", "H -2.865 -1.595 2.738", "H -0.446 -1.250 1.006", "H 0.588 0.223 1.946", "H 1.117 1.744 1.866", "H 2.565 -0.072 -0.597", "H 3.620 -0.453 0.492", "H 0.254 -2.798 -0.526", "H 2.101 0.575 1.225"]}, "run_times": ["search by a learned potential (OrbMol-v2) plus a model of solvation (25 atoms): 722 s on 32 vCPUs (AMD EPYC).", "convergence of saddles, with the descents to their ends, by B3LYP-D4 in C-PCM water, in PySCF, 4 runs (25 atoms): 703 to 786 s each on 8 vCPUs (AMD EPYC, Intel Xeon).", "relaxation of the lowest candidates by B3LYP-D4 in C-PCM water, in PySCF, 3 runs (25 atoms): 388 to 665 s each on 8 vCPUs (AMD EPYC, Intel Xeon).", "vibrations by B3LYP-D4 in C-PCM water, in PySCF, 6 runs (15 to 25 atoms): 145 to 854 s each on 16 vCPUs (AMD EPYC, Intel Xeon).", "def2-TZVPD single points in PySCF, in four functionals in SMD water, and in ωB97M-V also in C-PCM and a vacuum, 12 runs (3 to 25 atoms): 18 to 1,053 s each on 4 vCPUs (AMD EPYC, Intel Xeon).", "search by a learned potential (OrbMol-v2) plus a model of solvation, 3 runs (10 to 15 atoms): 74 to 163 s each on 16 vCPUs (AMD EPYC).", "relaxation of the lowest candidates by B3LYP-D4 in C-PCM water, in PySCF, 5 runs (3 to 15 atoms): 17 to 315 s each on 4 vCPUs (AMD EPYC, Intel Xeon).", "vibrations by B3LYP-D4 in C-PCM water, in PySCF, 4 runs (3 to 12 atoms): 7 to 177 s each on 4 vCPUs (AMD EPYC).", "search by a learned potential (OrbMol-v2) plus a model of solvation, 2 runs (3 to 6 atoms): 10 to 18 s each on 4 vCPUs (AMD EPYC)."]}